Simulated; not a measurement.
{"material": "amorphous B₄₃P₂₉Si₂₈ oxide", "family": "silicate glasses and oxynitrides", "design": {"base": "B", "second": "Si", "second_percent": 28, "third": "P", "third_percent": 29, "fourth": null, "fourth_percent": 0, "nitrogen": 0}, "nominal_atomic_percent": {"B": 14.68, "O": 65.87, "P": 9.9, "Si": 9.56}, "method": "One cell of this glass, which learned potentials quenched from the melt and DFT then relaxed. One cell's values scatter about the glass's. Springs kept the hot anions from pairing. So fast a quench leaves more disorder than a real glass has, and the composition may really crystallise or unmix. VASP then calculated the cells in r²SCAN+rVV10 at one k-point, without spin. A cell counts as relaxed if no force is over 0.15 eV/Å. A learned potential proposes how the ions follow a strain or a field, and directions in which it slides are pinned. That can leave one cell's modulus a fifth too high. The moduli are Voigt's averages, an upper bound. Neighbours are counted within 1.32 times the cation's usual distance to its three nearest anions, and their means are over the cations. The mean bond length averages each kind of bond's median. The formation energy is from the elements' crystals and molecules, whose runs had their own cutoff and k-meshes, with no correction. The electrons' responses are plain r²SCAN's. The spectrum is of independent electrons on a finer mesh, with the empty bands raised by HSE06's shift. Tauc's line is fitted where α is 30,000 to 200,000 per cm, and no gap is given where it ends well below the cells' lowest transitions. The index is at 633 nm, from ε∞ in a finite field, with that spectrum's dispersion.", "check_against_measurements": {"summary": "Against measurements on dense films and bulk glasses of oxides and oxynitrides, this method's mean error, and its root-mean-square error in a change, were: density 1% low and 5% (45 cases); Young's modulus 18% low and 21% (29 cases); index 1% high and 3% (34 cases); dielectric constant κ 3% low and 37% (76 cases); Tauc gap 13% low and 23% (31 cases, and 1 with no value). Over amorphous materials of all sorts, they were 1% high and 2% for 50 bond lengths, and 1% high and 13% for 53 coordination numbers. No formation energy or thermal conductivity was compared.", "properties": {"density": {"bar": "met", "least_change_taken_as_resolved": "12%"}, "Young's modulus": {"bar": "missed, with an error in a change of 21% (23% among films), against a bar of 11% and 64% for predicting no change", "least_change_taken_as_resolved": "26%"}, "refractive index": {"bar": "missed, with an error in a change of 4.1% among films, against a bar of 3.5% and 19% for predicting no change", "least_change_taken_as_resolved": "7%"}, "dielectric constant κ": {"bar": "missed, with an error in a change of 37% (45% among films), against a bar of 15% and 90% for predicting no change", "least_change_taken_as_resolved": "57%"}, "Tauc gap": {"bar": "missed, with an error in a change of 23%, against a bar of 9% and 39% for predicting no change", "least_change_taken_as_resolved": "26%"}, "mean bond length": {"bar": "missed, with an error in a change of 2.7% among films, against a bar of 2% and 22% for predicting no change", "least_change_taken_as_resolved": "4%"}, "mean coordination number": {"bar": "missed, with an error in a change of 13% (15% among films), against a bar of 10% and 69% for predicting no change", "least_change_taken_as_resolved": "17%"}}}, "atoms_in_the_cell": {"B": 15, "O": 65, "P": 9, "Si": 10}, "density_g_per_cm3": 2.296, "youngs_modulus_gpa": 48.962, "mean_coordination": 3.706, "mean_bond_length_angstrom": 1.514, "formation_energy_ev_per_atom": -2.566, "static_dielectric_constant": 4.232, "refractive_index": 1.503, "tauc_gap_ev": 7.801, "bulk_modulus_gpa": 24.908, "shear_modulus_gpa": 20.882, "electronic_dielectric_constant": 2.236, "hse06_gap_between_levels_at_gamma_ev": 6.638, "failures": [], "structure_from_the_learned_potential": {"cubic_cell_side_angstrom": 10.799, "positions_angstrom": {"B": [[2.502, 6.815, 2.781], [8.949, 0.044, 0.841], [6.297, 4.083, 1.106], [2.696, 3.986, 10.316], [5.482, 7.897, 1.468], [4.248, 3.097, 8.601], [8.0, 5.886, 0.943], [10.534, 1.714, 0.321], [1.904, 1.891, 5.554], [8.672, 5.431, 3.94], [10.378, 7.983, 9.551], [4.437, 5.638, 1.66], [4.535, 0.653, 9.716], [0.506, 6.42, 7.906], [9.674, 9.605, 2.993]], "O": [[6.449, 3.866, 10.499], [10.681, 3.026, 0.544], [6.972, 1.86, 4.094], [9.613, 10.625, 1.993], [7.441, 7.52, 7.09], [4.721, 1.887, 2.971], [6.992, 9.681, 8.438], [0.752, 1.266, 5.143], [2.579, 2.986, 0.494], [1.084, 5.242, 7.546], [8.975, 8.12, 9.274], [5.463, 10.256, 6.498], [5.113, 8.095, 7.958], [0.127, 6.719, 9.149], [1.827, 9.834, 4.09], [1.607, 6.46, 3.826], [9.916, 5.711, 3.527], [4.33, 1.821, 8.955], [10.708, 8.602, 2.583], [3.034, 1.649, 4.824], [6.725, 2.765, 1.775], [1.878, 2.704, 6.651], [1.702, 4.917, 10.614], [8.217, 3.813, 8.59], [5.479, 9.067, 0.786], [5.751, 3.864, 5.17], [3.263, 8.057, 3.056], [4.572, 10.246, 8.911], [4.944, 3.566, 7.459], [9.344, 9.249, 6.995], [7.959, 2.839, 6.351], [5.367, 5.892, 6.456], [8.836, 5.237, 6.575], [0.345, 7.431, 6.886], [3.378, 4.596, 5.652], [7.789, 6.53, 3.988], [6.481, 0.302, 2.257], [1.79, 9.574, 1.125], [3.436, 8.498, 5.584], [9.338, 1.132, 0.088], [0.857, 0.868, 0.26], [3.254, 0.314, 10.653], [10.015, 10.138, 4.27], [4.939, 6.776, 0.994], [7.223, 5.077, 1.658], [6.212, 7.846, 2.691], [7.881, 10.106, 0.412], [10.63, 8.314, 0.146], [3.338, 5.744, 2.417], [0.334, 9.086, 8.755], [6.396, 5.854, 8.803], [4.143, 10.229, 3.734], [8.394, 5.654, 10.472], [8.373, 8.909, 3.217], [4.979, 4.416, 1.506], [5.63, 0.731, 10.622], [8.209, 4.171, 4.123], [2.445, 0.894, 2.223], [3.49, 4.053, 9.234], [1.017, 4.213, 2.509], [8.37, 7.102, 1.55], [0.839, 9.868, 6.436], [1.63, 7.163, 1.513], [10.242, 3.244, 7.26], [0.57, 4.294, 5.086]], "P": [[0.751, 8.369, 1.339], [7.718, 7.601, 2.875], [2.146, 0.274, 0.823], [4.72, 4.486, 6.199], [8.829, 3.889, 7.167], [0.033, 8.902, 7.279], [3.206, 9.027, 4.255], [6.234, 1.735, 2.732], [5.484, 9.652, 7.825]], "Si": [[6.061, 6.828, 7.572], [6.34, 10.431, 0.719], [0.645, 5.19, 3.757], [8.166, 8.637, 8.003], [3.526, 0.911, 3.486], [7.218, 3.237, 4.958], [0.827, 3.95, 6.627], [7.338, 4.795, 9.571], [0.599, 10.482, 4.921], [1.232, 3.847, 0.981]]}}, "structure_relaxed_by_dft": {"cubic_cell_side_angstrom": 10.841, "positions_angstrom": {"B": [[2.511, 6.851, 2.791], [9.007, 0.037, 0.834], [6.317, 4.104, 1.097], [2.73, 4.007, 10.368], [5.515, 7.946, 1.472], [4.273, 3.095, 8.648], [8.028, 5.909, 0.941], [10.601, 1.71, 0.303], [1.901, 1.901, 5.568], [8.684, 5.453, 3.947], [10.429, 8.007, 9.599], [4.453, 5.678, 1.658], [4.571, 0.647, 9.745], [0.5, 6.438, 7.94], [9.725, 9.638, 2.994]], "O": [[6.505, 3.86, 10.535], [10.749, 3.027, 0.523], [6.971, 1.882, 4.097], [9.669, 10.657, 1.989], [7.468, 7.522, 7.174], [4.737, 1.868, 2.951], [6.997, 9.678, 8.523], [0.758, 1.242, 5.182], [2.604, 3.005, 0.512], [1.065, 5.259, 7.564], [9.02, 8.153, 9.339], [5.519, 10.253, 6.55], [5.122, 8.111, 8.003], [0.129, 6.737, 9.189], [1.825, 9.858, 4.115], [1.592, 6.485, 3.822], [9.937, 5.698, 3.532], [4.34, 1.815, 8.997], [10.758, 8.63, 2.577], [3.023, 1.689, 4.81], [6.731, 2.796, 1.792], [1.866, 2.718, 6.67], [1.726, 4.942, 10.662], [8.247, 3.875, 8.581], [5.521, 9.12, 0.794], [5.735, 3.862, 5.206], [3.273, 8.096, 3.09], [4.588, 10.276, 8.944], [4.967, 3.565, 7.5], [9.356, 9.269, 7.055], [7.972, 2.888, 6.358], [5.423, 5.877, 6.52], [8.873, 5.271, 6.554], [0.317, 7.451, 6.923], [3.388, 4.639, 5.744], [7.83, 6.58, 3.99], [6.532, 0.332, 2.242], [1.786, 9.624, 1.133], [3.441, 8.556, 5.613], [9.406, 1.119, 0.074], [0.89, 0.874, 0.256], [3.291, 0.305, 10.729], [10.061, 10.165, 4.273], [4.957, 6.827, 1.01], [7.24, 5.106, 1.655], [6.258, 7.89, 2.686], [7.928, 10.149, 0.41], [10.704, 8.34, 0.146], [3.357, 5.783, 2.426], [0.336, 9.112, 8.786], [6.399, 5.872, 8.881], [4.133, 10.279, 3.756], [8.429, 5.671, 10.511], [8.421, 8.94, 3.21], [4.989, 4.454, 1.46], [5.671, 0.727, 10.644], [8.172, 4.211, 4.122], [2.44, 0.89, 2.232], [3.528, 4.062, 9.285], [1.009, 4.243, 2.499], [8.396, 7.128, 1.552], [0.8, 9.874, 6.459], [1.657, 7.214, 1.52], [10.26, 3.28, 7.252], [0.588, 4.308, 5.086]], "P": [[0.768, 8.408, 1.343], [7.758, 7.643, 2.875], [2.163, 0.272, 0.827], [4.738, 4.494, 6.253], [8.856, 3.931, 7.159], [0.005, 8.92, 7.319], [3.21, 9.07, 4.281], [6.25, 1.752, 2.73], [5.506, 9.663, 7.879]], "Si": [[6.077, 6.838, 7.636], [6.389, 10.482, 0.712], [0.635, 5.21, 3.757], [8.188, 8.654, 8.075], [3.525, 0.926, 3.49], [7.212, 3.26, 4.966], [0.824, 3.971, 6.634], [7.374, 4.81, 9.605], [0.594, 10.503, 4.947], [1.243, 3.862, 0.977]]}}, "run_times": ["melt and quench on the learned potential PET-MAD-S 1.6 (with VASP's single points, to correct its pressure), 6 runs (97 to 99 atoms): 4,687 to 9,972 s each on 4 vCPUs (AMD EPYC).", "r²SCAN+rVV10 relaxation in VASP, 6 runs (97 to 99 atoms): 243 to 1,119 s each on 16 vCPUs (AMD EPYC, Intel Xeon).", "r²SCAN response to a field in VASP, 4 runs (97 to 99 atoms): 962 to 1,673 s each on 16 vCPUs (AMD EPYC).", "r²SCAN response to a field in VASP (again, by damped steps, as the Born charges had missed their sum rule), 2 runs (97 atoms): 2,009 to 2,806 s each on 16 vCPUs (AMD EPYC).", "r²SCAN+rVV10 force constants in VASP, 4 runs (97 to 99 atoms): 542 to 876 s each on 16 vCPUs (AMD EPYC, Intel Xeon).", "r²SCAN+rVV10 elastic constants in VASP, 6 runs (97 to 99 atoms): 725 to 1,118 s each on 16 vCPUs (AMD EPYC).", "HSE06 levels in VASP, 4 runs (97 to 99 atoms): 108 to 166 s each on 16 vCPUs (AMD EPYC, Intel Xeon).", "r²SCAN optical spectrum in VASP, 4 runs (97 to 99 atoms): 370 to 630 s each on 16 vCPUs (AMD EPYC, Intel Xeon)."]}